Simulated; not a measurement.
{"property": "migration barrier of a dopant or an impurity", "host": "Ge", "host_structure": "diamond-cubic", "guest": "Fe", "defect": "interstitial Fe", "charge": 1, "unpaired_electrons": 3, "choice_of_charge": "A rough first look in r²SCAN tried the charges +2, +1 and 0. This one was taken as the lowest of those over part of the gap. It needn't be the stable one at a given Fermi level.", "definition": "The highest point of the lowest path that was found on which the guest can travel without end in at least one direction, counted from the defect's lowest form (a form is a relaxed local minimum), at a fixed charge and spin. As for diffusion in equilibrium, the path needn't pass through that form, though a guest that starts there has to get out of it first. The guest may take a host atom's site while that atom stays beside it (within 3.3 Å for the lowest form, unless the path has a lower one, and about 4.7 Å on the way, or 0.3 Å more in the larger cell). It leaves out the energy to form the defect, and any trapping at others.", "method": "Plane-wave PAW DFT in our DFT code, on the host's r²SCAN lattice, with the supercell fixed and all atoms free. Forms were relaxed from many starts and joined by climbing-image elastic bands, in r²SCAN at 420 eV, in 64 sites with 2×2×2 k-points. The search then went on from its low forms and hops in 216 sites with one mean-value k-point. In all it took 90 relaxations and 29 bands in r²SCAN. r²SCAN's barrier is from single points on the deciding structures, at 520 eV with 2×2×2 k-points. HSE06's adds to each of those the change from r²SCAN to HSE06 in the 64-site cell, where both relaxed the forms and the bands. HSE06 had no search of its own. The number of unpaired electrons was held, and a path on which it changes could be lower. A charged cell has a uniform background, and no correction, which would nearly cancel in a barrier. There is no zero-point, thermal, spin–orbit or added dispersion term.", "known_errors": "Against measured barriers of interstitials, r²SCAN missed 13 in covalent semiconductors, mostly silicon, by 0.11 eV on average (at worst 0.75 too low); 5 of H, Li and He in TiO₂, SnO₂ and In₂O₃ by 0.42 eV on average (at worst 1.15 too low); and 10 loosely measured ones, most in nitrides, by 0.43 eV on average (at worst 1.15 too low). HSE06 did about as well. None was of a halogen or in HfO₂, ZrO₂ or Al₂O₃, and a measured barrier can include trapping or be along a harder direction. The search can miss a lower form or path. A second one, with other random starts and twice the effort, moved 3 of 97 barriers by over 0.1 eV. VASP, on the same structures, came within 0.02 eV of 18 r²SCAN barriers of closed-shell defects in hosts with a gap, on average, and 0.11 at worst.", "doubts": ["Some of these results are doubtful; see the notes after them."], "migration_barrier_eV": {"r2SCAN": 0.29, "HSE06": null}, "r2SCAN_barrier_is_for_travel": "in all three dimensions", "why_null": {"HSE06": "Its elastic band in the smaller cell didn't converge to a saddle."}, "directions": {"about": "These are r²SCAN's as relaxed, and those by extent count from form A. Directions and planes are in the conventional cell, and stand for their equivalents, which together may span more dimensions than one path does. All but the lowest had a lighter search, and so are upper bounds.", "r2SCAN_barriers_by_extent_of_travel_eV": {"in all three dimensions": 0.26}}, "path": {"about": "Structures and energies here are r²SCAN's as relaxed, before the final single points, and energies count from form A. A letter stands for all of a form's copies by symmetry, and a hop may be taken either way. Up to five of the lowest forms are listed, with those on the path. Other atoms than those named may lie well off their sites.", "forms": {"A": {"r2SCAN_energy_eV": 0.0, "is": "Fe between the sites. Nearest to the guest are 5 Ge at 2.49 to 2.63 Å and 5 Ge at 2.87 to 3.04 Å."}, "B": {"r2SCAN_energy_eV": 0.12, "is": "Fe between the sites. Nearest to the guest are 6 Ge at 2.45 Å."}}, "hops": [{"hop": 1, "between": ["A", "B"], "largest_moves": "Fe by 1.1 Å", "r2SCAN_energies_along_it_eV": [0.03, 0.0, 0.09, 0.26, 0.09], "is_the_highest": true, "its_moments_or_occupations_change_on_the_way": true}], "a_sequence_of_hops_that_repeats": [1, 1], "at_the_highest_saddle": "Nearest to the guest are 6 Ge at 2.39 to 2.61 Å."}, "other_spins_with_energies_over_this_lowest_form": [{"unpaired_electrons": 1, "lowest_form_eV": {"r2SCAN_in_the_smaller_cell": 0.64}, "top_of_its_path_eV": {"r2SCAN_in_the_smaller_cell": 0.86}}], "r2SCAN_as_relaxed_by_sites_in_the_supercell_eV": {"64": 0.29, "216": 0.27, "64, for the larger cell's form and saddle": 0.29}, "structures": {"about": "The cells are the host's r²SCAN ones. The atoms are those within 4.5 Å of the guest, in Å from it, as r²SCAN relaxed them. The saddle needn't lie beside the lowest form.", "space_group": "Fd-3m (227)", "conventional_cell_ang": [[5.675, 0.0, 0.0], [0.0, 5.675, 0.0], [0.0, 0.0, 5.675]], "supercell_ang": [[0.0, -17.025, 0.0], [-17.025, 0.0, 0.0], [0.0, 0.0, -17.025]], "lowest_form": ["Fe 0.00 0.00 0.00", "Ge -1.50 -1.26 1.53", "Ge 1.54 -1.28 -1.50", "Ge -1.41 1.59 -1.40", "Ge 1.43 1.58 1.44", "Ge 0.02 -2.63 0.01", "Ge 0.03 0.15 -2.86", "Ge -2.88 0.16 0.03", "Ge 2.90 0.15 -0.01", "Ge -0.01 0.16 2.91", "Ge 0.01 3.04 0.02"], "highest_saddle": ["Fe 0.00 0.00 0.00", "Ge 0.85 -1.96 -1.06", "Ge 2.34 -0.38 0.47", "Ge 0.87 1.11 2.02", "Ge -2.07 1.01 -0.97", "Ge -0.57 -0.40 -2.47", "Ge -0.56 2.50 0.48", "Ge -1.99 -1.79 1.86", "Ge -0.61 -3.27 0.44", "Ge -0.59 -0.37 3.33", "Ge -3.47 -0.40 0.46", "Ge 3.70 1.05 -0.98", "Ge 0.85 1.05 -3.84", "Ge 0.85 3.88 -0.98", "Ge 2.26 2.45 -2.39"]}, "notes_on_the_results": {"doubts": ["The search reached its limit of time before it had tried every likely hop, so a lower path is likelier than usual."]}, "warnings_in_any_run_including_those_set_aside": {"cutoff_below_recommended": "The cutoff of 420 eV is below the recommended 500 eV.", "changed_orbitals": "An atom's p, d or f electrons moved to other orbitals or atoms between two SCF runs.", "neb_electronic_states": "The barrier may be based on energies from two different electronic states.", "neb_end_point": "The last end point is roughly 0.010 eV above its minimum, with a residual force of 0.0484 eV/Å, so the barrier from this end point is underestimated."}, "run_times": ["a first look at one charge, with several r²SCAN relaxations side by side, in our DFT code (65 atoms): 1,864 s on 16 vCPUs (AMD EPYC).", "a stretch of the search, which is many r²SCAN relaxations and elastic bands, in our DFT code, 11 runs (65 to 217 atoms): 4,474 to 9,264 s each on 32 vCPUs (AMD EPYC, Intel Xeon).", "r²SCAN single point, in our DFT code, 6 runs (65 atoms): 86 to 189 s each on 16 vCPUs (AMD EPYC, Intel Xeon).", "r²SCAN single point, at the higher cutoff and on the finer mesh, in our DFT code, 3 runs (217 atoms): 676 to 1,039 s each on 32 vCPUs (AMD EPYC).", "relaxations in r²SCAN and then in HSE06, in our DFT code, 2 runs (65 atoms): 1,659 to 1,728 s each on 16 vCPUs (AMD EPYC).", "elastic bands in r²SCAN and then in HSE06, with their ends' relaxations, in our DFT code, 2 runs (65 atoms): 2,958 to 11,391 s each on 32 vCPUs (AMD EPYC, Intel Xeon).", "HSE06 single point, in our DFT code (65 atoms): 937 s on 16 vCPUs (AMD EPYC).", "HSE06 single point, in our DFT code (65 atoms): 708 s on 32 vCPUs (AMD EPYC)."]}